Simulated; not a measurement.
{"material": "amorphous Al₂Hf₂O₇ on monolayer MoS₂", "family": "amorphous insulators on monolayer channels", "design": {"channel": "MoS2", "host": "Hf", "guest": "Al", "share": 0.5, "nitrogen": 0}, "what": "one periodic stack of amorphous Al₂Hf₂O₇ and monolayer MoS₂, with two interfaces", "formula": "Al22Hf22Mo12H8O81S24", "method": "A stack is periodic, with one perfect trigonal prismatic sheet of 12 formula units between the two faces of a film of the insulator. The film was melted and quenched alone by the learned potential PET-MAD, with every mass set to 25 u, and four hydrogens on each face, which extra anions balance (two H₂O in an oxide). Restraints kept it within 21 Å, the anions apart, and each hydrogen on an anion near its face. That potential, with D3's dispersion, laid the sheet on the film and set the stack's height. Then r²SCAN+rVV10 relaxed its atoms for up to about eight steps at Γ, and r²SCAN at one other k-point lined up the sheet and the film's middle by the potentials at their atoms. The insulator's edges are medians over 6 cells of the glass alone, which PET-MAD quenched and r²SCAN relaxed. They are from PBE0 with 1/ε∞ of exact exchange, in one snapshot of PET-MAD's zero-point and 300 K vibrations. The sheet is cut from the 2H crystal, as r²SCAN+rVV10 relaxes that. Its edges are the free sheet's in HSE06, each moved as spin–orbit coupling moves r²SCAN's. The code is our DFT code, but for the crystal, the spin–orbit shifts and the glass's ε∞, which are VASP's.", "check_against_measurements": {"summary": "This method failed its check, against 20 barriers for holes by photoemission on MoS₂ and WS₂ of one or more layers. A change of insulator was 1.31 eV off (root mean square), where 0.5 was allowed and predicting no change gives 1.28. The values were 1.0 eV off, and the worst, one each of TiO₂ and ZnO, 2.5 eV. Three changes of channel on silica were 0.95 eV off, against 0.57. Six conduction edges by internal photoemission were from 0.4 eV too low to 1.4 eV too high. These figures are from before hydrogen was tethered to the anions in the melt. The channel's gap, which the barrier for electrons subtracts, is unchecked, as are the density, the permittivity and the bonds.", "properties": {}}, "caveats": ["The barriers rest on the dipoles of the film's faces, which the potential and the assumed amount of hydrogen set, and the standard errors leave that out. The potential feels no long-range field, and nothing keeps a film unpolarised. So a stack's barriers are for the film's middle, between faces whose own can differ by 2 eV. An insulator that is grown on a sheet may meet it quite differently, and its screening of the sheet's gap isn't included.", "A stack has a gap if r²SCAN gives it over 0.3 eV at its one k-point. The others are averaged in, and the mean is unsound if they are the majority.", "By our own rule, a cell is partly crystallised if its cations' strongest Bragg peak is over half a perfect crystal's. Glassy ones have 0.15 to 0.4 of it, and some lie between.", "The hybrid's gaps of these glasses can miss those of real films by about 2 eV either way. Silica's is 9.9 eV against a measured 8.9 (Afanas'ev and Stesmans, 2000).", "The quick quench leaves defects in some films, such as molecules of water, or silicon with under four anions."], "against_photoemission": "This very pair wasn't compared. In the check's Al₀.₅₇Hf₀.₄₃O₁.₇₂ on multilayer MoS₂, the barrier for holes is 0.18 eV below one group's measured value. This design may miss by another amount.", "this_stack": {"electron_barrier_ev": 2.149, "hole_barrier_ev": 2.405, "r2scan_gap_at_one_k_point_ev": 2.14}, "mean_of_all_stacks": {"electron_barrier_ev": 2.344, "hole_barrier_ev": 2.21, "percent_with_a_gap": 100.0}, "partly_crystallised": false, "strongest_bragg_peak_of_the_cations": 0.374, "closest_pair_across_without_hydrogen": {"atoms": "S–O", "angstrom": 3.11}, "hydrogens_on_no_anion": 0, "oxygens_with_two_or_more_hydrogens": 1, "quench_ps": 13.8, "structure_from_learned_potential": {"lattice_angstrom": [[11.0, 0.0, 0.0], [-5.5, 9.526, 0.0], [0.0, 0.0, 25.819]], "sites_fractional": [["Mo", 0.1549, 0.6578, 0.0549], ["S", 0.8216, 0.3244, 0.9946], ["S", 0.8217, 0.3236, 0.1148], ["Mo", 0.3198, 0.9894, 0.0539], ["S", 0.9878, 0.6586, 0.9952], ["S", 0.988, 0.6579, 0.1153], ["Mo", 0.1548, 0.1573, 0.0547], ["S", 0.8215, 0.8241, 0.9949], ["S", 0.8211, 0.8242, 0.1153], ["Mo", 0.3224, 0.4909, 0.0549], ["S", 0.9878, 0.1566, 0.9947], ["S", 0.9882, 0.1574, 0.115], ["Mo", 0.4881, 0.8233, 0.0547], ["S", 0.1556, 0.4909, 0.9951], ["S", 0.1549, 0.4908, 0.1149], ["Mo", 0.4872, 0.3237, 0.0545], ["S", 0.1534, 0.9905, 0.9943], ["S", 0.1554, 0.9913, 0.1148], ["Mo", 0.6546, 0.6578, 0.055], ["S", 0.321, 0.3241, 0.9945], ["S", 0.3215, 0.324, 0.115], ["Mo", 0.8212, 0.99, 0.055], ["S", 0.4884, 0.6572, 0.9947], ["S", 0.4881, 0.6576, 0.1152], ["Mo", 0.6545, 0.1565, 0.0545], ["S", 0.3214, 0.8231, 0.9944], ["S", 0.3217, 0.8249, 0.1147], ["Mo", 0.8215, 0.4908, 0.055], ["S", 0.4877, 0.157, 0.9941], ["S", 0.4855, 0.1548, 0.1136], ["Mo", 0.9878, 0.8247, 0.0551], ["S", 0.6552, 0.4913, 0.9947], ["S", 0.6542, 0.4905, 0.115], ["Mo", 0.9881, 0.3234, 0.0547], ["S", 0.655, 0.9897, 0.9945], ["S", 0.6544, 0.9906, 0.115], ["Al", 0.1779, 0.2609, 0.3609], ["O", 0.0116, 0.5316, 0.8843], ["O", 0.0615, 0.0938, 0.5147], ["Hf", 0.0891, 0.7443, 0.4761], ["O", 0.9037, 0.6307, 0.4264], ["O", 0.5494, 0.5452, 0.2505], ["O", 0.4328, 0.1119, 0.7811], ["O", 0.9118, 0.1453, 0.4345], ["Hf", 0.8613, 0.2136, 0.7233], ["Al", 0.1464, 0.5541, 0.5563], ["O", 0.9346, 0.578, 0.5171], ["Al", 0.4187, 0.2004, 0.6222], ["O", 0.4502, 0.7826, 0.4188], ["O", 0.4694, 0.6131, 0.6517], ["O", 0.0123, 0.1687, 0.3317], ["Al", 0.5098, 0.3992, 0.4629], ["O", 0.706, 0.521, 0.7401], ["Hf", 0.7594, 0.6493, 0.8002], ["O", 0.4556, 0.2335, 0.4308], ["O", 0.3612, 0.915, 0.7051], ["O", 0.5945, 0.8745, 0.6739], ["Al", 0.9927, 0.9679, 0.7466], ["Hf", 0.3795, 0.7563, 0.6519], ["Hf", 0.4244, 0.5216, 0.5798], ["O", 0.552, 0.1824, 0.6543], ["O", 0.1936, 0.2902, 0.5945], ["O", 0.374, 0.3727, 0.5091], ["Hf", 0.8763, 0.6768, 0.6869], ["O", 0.6796, 0.9194, 0.4837], ["Hf", 0.5888, 0.2169, 0.3722], ["Al", 0.1549, 0.4369, 0.7325], ["Hf", 0.9726, 0.2618, 0.5965], ["Al", 0.7613, 0.6495, 0.3999], ["O", 0.4716, 0.8333, 0.7773], ["Hf", 0.555, 0.5177, 0.6917], ["O", 0.7185, 0.503, 0.6464], ["O", 0.5783, 0.5295, 0.413], ["O", 0.4038, 0.3728, 0.7377], ["Hf", 0.8363, 0.157, 0.3532], ["O", 0.7024, 0.1905, 0.3098], ["O", 0.6847, 0.935, 0.337], ["Al", 0.8108, 0.4595, 0.4613], ["O", 0.9448, 0.6904, 0.7616], ["Hf", 0.6199, 0.1133, 0.5791], ["O", 0.8578, 0.0105, 0.7138], ["O", 0.856, 0.8252, 0.5053], ["O", 0.5761, 0.5296, 0.8448], ["O", 0.2416, 0.6214, 0.7093], ["O", 0.2054, 0.4177, 0.3955], ["O", 0.4012, 0.0915, 0.5697], ["O", 0.6353, 0.2821, 0.2069], ["Al", 0.7481, 0.1205, 0.4754], ["Hf", 0.2807, 0.6219, 0.3784], ["Al", 0.7118, 0.3395, 0.6536], ["Al", 0.1431, 0.1834, 0.6615], ["O", 0.258, 0.102, 0.6544], ["Hf", 0.5276, 0.4882, 0.3227], ["O", 0.5752, 0.0705, 0.5032], ["O", 0.789, 0.1349, 0.6395], ["O", 0.676, 0.1127, 0.4079], ["O", 0.1366, 0.5908, 0.4408], ["Al", 0.1951, 0.2695, 0.5264], ["O", 0.1252, 0.3902, 0.5169], ["O", 0.3691, 0.0402, 0.3561], ["O", 0.2321, 0.7269, 0.528], ["O", 0.4574, 0.3773, 0.6249], ["O", 0.2854, 0.5206, 0.787], ["Hf", 0.4612, 0.8537, 0.4938], ["Al", 0.6778, 0.7853, 0.5296], ["Hf", 0.6579, 0.8556, 0.7464], ["O", 0.1321, 0.1431, 0.7308], ["O", 0.6739, 0.068, 0.7552], ["O", 0.0702, 0.8931, 0.4319], ["Al", 0.2209, 0.9291, 0.6765], ["Al", 0.7819, 0.9618, 0.6471], ["Hf", 0.2939, 0.1723, 0.7809], ["O", 0.6658, 0.4414, 0.4963], ["O", 0.8701, 0.4613, 0.2769], ["O", 0.4857, 0.6936, 0.5247], ["O", 0.8495, 0.3256, 0.4729], ["O", 0.0457, 0.8805, 0.695], ["Al", 0.5998, 0.7946, 0.3839], ["O", 0.9462, 0.3687, 0.3711], ["O", 0.5773, 0.3306, 0.3112], ["Hf", 0.2761, 0.0485, 0.4222], ["O", 0.3068, 0.9073, 0.4602], ["O", 0.7677, 0.8144, 0.4065], ["O", 0.5629, 0.6412, 0.7645], ["O", 0.2188, 0.8155, 0.6277], ["O", 0.1934, 0.733, 0.8111], ["O", 0.4725, 0.6477, 0.3458], ["O", 0.4596, 0.8965, 0.5812], ["Al", 0.7013, 0.3223, 0.2682], ["O", 0.002, 0.4485, 0.5946], ["O", 0.8269, 0.8541, 0.7873], ["O", 0.9865, 0.0585, 0.6258], ["O", 0.1273, 0.8875, 0.538], ["O", 0.336, 0.3345, 0.3295], ["O", 0.7373, 0.397, 0.397], ["Hf", 0.7698, 0.5365, 0.566], ["Al", 0.4875, 0.0022, 0.7556], ["O", 0.7769, 0.6133, 0.3358], ["O", 0.0059, 0.3367, 0.7698], ["Hf", 0.9703, 0.9121, 0.5711], ["O", 0.1187, 0.9656, 0.7961], ["O", 0.1448, 0.6537, 0.34], ["Al", 0.2827, 0.8997, 0.5677], ["O", 0.9122, 0.7242, 0.6055], ["O", 0.0767, 0.3083, 0.677], ["Al", 0.4179, 0.4738, 0.7989], ["O", 0.8162, 0.154, 0.544], ["O", 0.3272, 0.3091, 0.8326], ["O", 0.7158, 0.3301, 0.5834], ["O", 0.287, 0.5934, 0.5975], ["O", 0.6345, 0.6094, 0.5596], ["O", 0.7458, 0.747, 0.6885], ["O", 0.8385, 0.3668, 0.6965], ["O", 0.7624, 0.8812, 0.5864], ["Hf", 0.0352, 0.3761, 0.4434], ["Hf", 0.9488, 0.9809, 0.4484], ["Hf", 0.9245, 0.538, 0.3441], ["O", 0.9264, 0.709, 0.8568], ["Al", 0.0729, 0.7882, 0.8091], ["O", 0.1574, 0.1441, 0.4137], ["Al", 0.2984, 0.6886, 0.7759], ["H", 0.6907, 0.898, 0.3039], ["H", 0.3372, 0.9615, 0.3333], ["H", 0.538, 0.2547, 0.2038], ["H", 0.6173, 0.5673, 0.2249], ["H", 0.0847, 0.5772, 0.8582], ["H", 0.9395, 0.6415, 0.878], ["H", 0.5516, 0.4584, 0.871], ["H", 0.0583, 0.5195, 0.9138]]}, "structure_after_r2scan": {"lattice_angstrom": [[11.0, 0.0, 0.0], [-5.5, 9.526, 0.0], [0.0, 0.0, 25.819]], "sites_fractional": [["Mo", 0.0682, 0.5657, 0.0285], ["S", 0.7349, 0.2326, 0.9674], ["S", 0.7351, 0.2315, 0.0886], ["Mo", 0.2349, 0.8989, 0.0283], ["S", 0.9007, 0.5654, 0.9689], ["S", 0.9013, 0.5652, 0.0892], ["Mo", 0.0685, 0.0659, 0.0282], ["S", 0.7359, 0.7326, 0.9676], ["S", 0.7343, 0.7323, 0.0887], ["Mo", 0.2353, 0.3987, 0.0278], ["S", 0.9018, 0.0654, 0.9675], ["S", 0.9012, 0.0656, 0.0884], ["Mo", 0.4014, 0.7321, 0.0278], ["S", 0.0685, 0.3993, 0.9677], ["S", 0.0683, 0.3983, 0.0884], ["Mo", 0.4009, 0.2319, 0.028], ["S", 0.0684, 0.8991, 0.968], ["S", 0.0687, 0.8995, 0.0889], ["Mo", 0.5684, 0.5658, 0.0279], ["S", 0.2346, 0.2317, 0.9674], ["S", 0.2351, 0.2326, 0.0886], ["Mo", 0.7348, 0.8989, 0.0279], ["S", 0.4017, 0.5654, 0.9672], ["S", 0.4017, 0.5657, 0.0883], ["Mo", 0.5686, 0.0658, 0.0279], ["S", 0.234, 0.7321, 0.9675], ["S", 0.2354, 0.7323, 0.0886], ["Mo", 0.7347, 0.3982, 0.0286], ["S", 0.401, 0.0652, 0.9675], ["S", 0.4021, 0.066, 0.0886], ["Mo", 0.9017, 0.7325, 0.0286], ["S", 0.5684, 0.3983, 0.9678], ["S", 0.5676, 0.3988, 0.0886], ["Mo", 0.9012, 0.232, 0.0278], ["S", 0.5683, 0.899, 0.9673], ["S", 0.568, 0.8987, 0.0883], ["Al", 0.2073, 0.2876, 0.3718], ["O", 0.9434, 0.4755, 0.8593], ["O", 0.0845, 0.1213, 0.5247], ["Hf", 0.1154, 0.773, 0.4838], ["O", 0.9296, 0.6587, 0.4331], ["O", 0.5585, 0.5575, 0.258], ["O", 0.459, 0.1403, 0.7889], ["O", 0.9368, 0.1732, 0.4438], ["Hf", 0.8881, 0.2434, 0.7314], ["Al", 0.1745, 0.5844, 0.565], ["O", 0.9608, 0.6083, 0.5246], ["Al", 0.4448, 0.2293, 0.6306], ["O", 0.4776, 0.8074, 0.4267], ["O", 0.4994, 0.6449, 0.6597], ["O", 0.0409, 0.1931, 0.3437], ["Al", 0.5353, 0.4265, 0.4718], ["O", 0.7341, 0.5489, 0.7476], ["Hf", 0.7874, 0.6771, 0.8077], ["O", 0.484, 0.2602, 0.4407], ["O", 0.3919, 0.9456, 0.7124], ["O", 0.6244, 0.9051, 0.6827], ["Al", 0.0201, 0.9957, 0.7552], ["Hf", 0.409, 0.7872, 0.6604], ["Hf", 0.4515, 0.5518, 0.5881], ["O", 0.5784, 0.2119, 0.6627], ["O", 0.2192, 0.3184, 0.6031], ["O", 0.4004, 0.4011, 0.5179], ["Hf", 0.9042, 0.7037, 0.6951], ["O", 0.7072, 0.9499, 0.4933], ["Hf", 0.6137, 0.2429, 0.3803], ["Al", 0.1834, 0.4688, 0.741], ["Hf", 0.0011, 0.2905, 0.6043], ["Al", 0.785, 0.6768, 0.4081], ["O", 0.5014, 0.8633, 0.7852], ["Hf", 0.5816, 0.5466, 0.7001], ["O", 0.7438, 0.5316, 0.6545], ["O", 0.6033, 0.5584, 0.4229], ["O", 0.4313, 0.4008, 0.7464], ["Hf", 0.8622, 0.1805, 0.3627], ["O", 0.7266, 0.2096, 0.3182], ["O", 0.7098, 0.9579, 0.3447], ["Al", 0.8365, 0.4888, 0.4691], ["O", 0.9739, 0.7193, 0.7693], ["Hf", 0.6465, 0.1419, 0.5878], ["O", 0.8857, 0.0401, 0.7224], ["O", 0.8828, 0.8536, 0.5141], ["O", 0.6046, 0.553, 0.8514], ["O", 0.2697, 0.6519, 0.7182], ["O", 0.2302, 0.4461, 0.4026], ["O", 0.4263, 0.119, 0.5785], ["O", 0.6753, 0.2933, 0.2113], ["Al", 0.7754, 0.1516, 0.4842], ["Hf", 0.3055, 0.6493, 0.3858], ["Al", 0.7376, 0.3686, 0.6617], ["Al", 0.1706, 0.2127, 0.6706], ["O", 0.2848, 0.131, 0.6634], ["Hf", 0.5559, 0.5117, 0.3297], ["O", 0.6025, 0.1009, 0.5122], ["O", 0.8179, 0.1649, 0.6484], ["O", 0.7023, 0.1426, 0.4171], ["O", 0.1639, 0.619, 0.4492], ["Al", 0.2215, 0.2968, 0.5349], ["O", 0.1512, 0.4172, 0.5252], ["O", 0.3918, 0.0663, 0.3637], ["O", 0.2589, 0.756, 0.5362], ["O", 0.4831, 0.4061, 0.6334], ["O", 0.3137, 0.549, 0.7953], ["Hf", 0.4905, 0.8837, 0.5011], ["Al", 0.7048, 0.8142, 0.5384], ["Hf", 0.6867, 0.8843, 0.755], ["O", 0.1583, 0.1715, 0.7396], ["O", 0.7027, 0.0998, 0.7637], ["O", 0.0974, 0.9229, 0.4401], ["Al", 0.2488, 0.9578, 0.6849], ["Al", 0.8102, 0.9912, 0.6559], ["Hf", 0.3197, 0.2, 0.7899], ["O", 0.6921, 0.4697, 0.5048], ["O", 0.8898, 0.4813, 0.2848], ["O", 0.513, 0.7234, 0.5333], ["O", 0.8778, 0.357, 0.4811], ["O", 0.0732, 0.9093, 0.7032], ["Al", 0.6239, 0.8163, 0.3902], ["O", 0.9684, 0.3925, 0.3795], ["O", 0.6023, 0.35, 0.3171], ["Hf", 0.3037, 0.0778, 0.4305], ["O", 0.3358, 0.9377, 0.4682], ["O", 0.7934, 0.8433, 0.4143], ["O", 0.5907, 0.6696, 0.7727], ["O", 0.2446, 0.8431, 0.636], ["O", 0.228, 0.7704, 0.8187], ["O", 0.4955, 0.6696, 0.3526], ["O", 0.487, 0.9252, 0.59], ["Al", 0.7245, 0.3372, 0.2742], ["O", 0.0293, 0.4772, 0.6028], ["O", 0.8553, 0.8831, 0.7959], ["O", 0.0137, 0.0877, 0.6349], ["O", 0.1533, 0.9155, 0.546], ["O", 0.3683, 0.3513, 0.3434], ["O", 0.7606, 0.4235, 0.405], ["Hf", 0.7965, 0.5649, 0.5742], ["Al", 0.5159, 0.0317, 0.7639], ["O", 0.7908, 0.6327, 0.3439], ["O", 0.0312, 0.3746, 0.7785], ["Hf", 0.997, 0.9405, 0.5804], ["O", 0.1442, 0.9934, 0.8049], ["O", 0.1642, 0.6717, 0.3477], ["Al", 0.3089, 0.9272, 0.5759], ["O", 0.9392, 0.7515, 0.6137], ["O", 0.1053, 0.3383, 0.6868], ["Al", 0.4457, 0.5012, 0.8075], ["O", 0.8428, 0.1841, 0.5526], ["O", 0.3525, 0.3361, 0.8417], ["O", 0.7423, 0.3589, 0.5916], ["O", 0.3144, 0.6232, 0.6061], ["O", 0.6616, 0.6386, 0.5682], ["O", 0.7743, 0.7749, 0.6979], ["O", 0.8658, 0.3961, 0.704], ["O", 0.7903, 0.9101, 0.5953], ["Hf", 0.0621, 0.4051, 0.4515], ["Hf", 0.9755, 0.0095, 0.4577], ["Hf", 0.9451, 0.559, 0.3515], ["O", 0.9538, 0.7288, 0.864], ["Al", 0.1021, 0.8163, 0.8172], ["O", 0.1865, 0.1767, 0.4267], ["Al", 0.3278, 0.7186, 0.7852], ["H", 0.6563, 0.9506, 0.3142], ["H", 0.3549, 0.0559, 0.3291], ["H", 0.5827, 0.2264, 0.2001], ["H", 0.5805, 0.5435, 0.2235], ["H", 0.9743, 0.452, 0.8271], ["H", 0.953, 0.6403, 0.8717], ["H", 0.5834, 0.4836, 0.8782], ["H", 0.0003, 0.4631, 0.885]]}, "definitions": "The barrier for holes is the channel's valence edge less the insulator's, and that for electrons is the insulator's conduction edge less the channel's. By our own rule, the glass's valence edge passes over one filled level for every 20 anions, which in oxides usually puts it 0.2 to 0.7 eV under the highest, and with nitrogen can put it further. Its conduction edge passes over up to as many empty levels that are spread over fewer than ten atoms.", "run_times": ["r²SCAN and HSE06 on the channel in our DFT code, 2 runs (3 to 12 atoms): 8 to 30 s each on 16 vCPUs (AMD EPYC, Intel Xeon).", "melt, quench and vibrations of the glass with PET-MAD, 6 runs (110 atoms): 1,183 to 3,055 s each on 4 vCPUs (AMD EPYC, Intel Xeon).", "r²SCAN relaxation of the glass in our DFT code, 6 runs (110 atoms): 103 to 421 s each on 16 vCPUs (AMD EPYC, Intel Xeon).", "levels of the glass in our DFT code, once with HSE06 and twice with dielectric-dependent PBE0, 6 runs (110 atoms): 289 to 497 s each on 16 vCPUs (AMD EPYC).", "melt and quench of the film with PET-MAD, 16 runs (133 atoms): 1,150 to 2,644 s each on 4 vCPUs (AMD EPYC, Intel Xeon).", "relaxation of the sheet on the film with PET-MAD and D3, 16 runs (169 atoms): 269 to 745 s each on 4 vCPUs (AMD EPYC, Intel Xeon).", "r²SCAN+rVV10 relaxation of the stack in our DFT code, 16 runs (169 atoms): 70 to 185 s each on 16 vCPUs (AMD EPYC, Intel Xeon)."]}